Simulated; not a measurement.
{"formula": "Sr3Fe2O5Cl2", "space_group": "I4/mmm", "property": "refractive index and optical absorption", "method": {"name": "r²SCAN+U by independent particles, moved to HSE06's gap, without excitons, local fields, phonons or spin–orbit coupling", "program": "dft", "known_error": "We have no test on magnets, and in our tests on 54 other crystals with direct gaps over 1.2 eV, it missed the refractive index measured below the gap by 3% on average."}, "notes": ["In a magnet one shift for all transitions is crude, and those within an ion's own shell, which colour many such crystals, are missing.", "The onsets share the error of HSE06's gap. In our tests on 44 magnetic insulators of 3d metals, HSE06 missed the measured gap, mostly an edge of absorption, by 0.7 eV on average, and was usually too wide.", "The remaining notes are on the crystal's structure and ground state.", "In our tests on oxides, the gap in r²SCAN with a U missed measured ones by 0.5 eV on average, and was about as often too wide as too narrow.", "r²SCAN+U can choose the wrong magnetic order, or give one to a crystal that really has none."], "values": {"refractive_index_at_long_wavelengths": 1.98, "electronic_permittivity": 3.93, "refractive_index_at_589_nm": 2.04, "refractive_index_at_589_nm_by_polarisation": {"across c": 2.06, "along c": 2.0}, "birefringence_at_long_wavelengths": 0.045, "birefringence_at_589_nm": 0.063, "abbe_number": 21, "onset_of_direct_absorption_at_1_per_μm_eV": 3.85, "onset_above_band_gap_eV": 0.19, "onset_of_direct_absorption_at_10_per_μm_eV": 3.99, "direct_absorption_at_589_nm_per_μm": 0, "efficiency_of_an_ideal_solar_cell_0.5_μm_thick_by_direct_absorption_percent": 0.2}, "structure": {"cell": {"a": 3.953, "c": 23.923}, "sites": [["Sr", "2a", 0, 0, 0], ["Sr", "4e", 0, 0, 0.1559], ["Fe", "4e", 0, 0, 0.4215], ["O", "2b", 0, 0, 0.5], ["O", "8g", 0, 0.5, 0.0894], ["Cl", "4e", 0, 0, 0.2959]], "relaxed_in": "r²SCAN+U (U = 2.5 eV on Fe)", "starting_structure": "a measured one from the Crystallography Open Database"}, "measured": ["The measured optical gap is 2.2 eV, from a Tauc plot that assumes a direct gap, at room temperature, by spectroscopic ellipsometry, on a single crystal, taken here to be of the form with space group I4/mmm (May et al., Physical Review Materials, 2025).", "A measured optical gap includes the effect of vibrations, which usually narrow it, by as much as 1 eV in the widest gaps. The exciton's binding lowers it too, and only some calculations include that. It can lie above a calculated one where the gap is indirect or forbidden, or where it is read from a Tauc plot, which depends on the kind of transition that is assumed."], "ground_state": {"method": "r²SCAN+U", "program": "dft", "energy_above_hull_meV_per_atom": 0, "magnetic_order": "antiferromagnetic"}, "notes_on_the_results": {"notes": ["Every transition is moved up by 1.03 eV, which makes the least direct gap 3.69 eV, as in HSE06. The band gap in HSE06 is 3.66 eV, and without phonons nothing is absorbed between the two.", "The transition across r²SCAN+U's least direct gap is forbidden or nearly so: its Kane energy 2|p|²/m is under 0.01 eV. The first transition at that point whose mean Kane energy is 1 eV or more lies 1.40 eV higher.", "Some polarisation reaches 1 per μm at 3.83 eV, and at 4.54 eV all of them do, a spread of 0.71 eV. By axis, it is first reached at 3.83 eV across c and 4.54 eV along c.", "Up to 11 eV, the mean ε₂, smoothed, has peaks of 1.5 at 4.2 eV, 5.8 at 5.2 eV, 2.2 at 6.5 eV and 4.9 at 10.0 eV."]}, "run_times": {"this_property": ["HSE06 single point with band energies (24 atoms, 20 k-points, bands at 9 k-points, spin-polarised): 99 s on 16 vCPUs (AMD EPYC).", "r²SCAN+U single point with independent-particle optics, 2 runs (24 atoms, 100 k-points, spin-polarised): 41 s (1 k-point for the optics, 90 empty bands) and 19 min (128 empty bands) on 16 vCPUs (AMD EPYC).", "Together these used 5.6 vCPU-hours."]}}